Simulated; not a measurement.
{"formula": "CsOsF8", "space_group": "P4/nmm", "property": "lattice thermal conductivity", "of": {"temperature_K": 300}, "method": {"name": "the phonons' Boltzmann equation with three-phonon, four-phonon and isotope scattering but none by spins, and wave-like tunnelling between branches, on forces from r²SCAN", "program": "The DFT code, phono3py 4.13 and FourPhonon 1.3, with our own scripts for the force constants", "known_error": "In our tests near 300 K, some in PBEsol, crystals that were too anharmonic for this method or had imaginary modes came out at 0.3 to 4 times the measured value."}, "notes": ["The crystal is taken as perfectly ordered, and any mixing of its elements on one kind of site, as in a solid solution, would usually lower the conductivity, and greatly if their masses differ widely.", "The forces are those of the antiferromagnetic state that was calculated, at 0 K. Heat that the spins carry is left out, and so is their scattering of phonons. That scattering would lower the lattice's part, above all where the spins are disordered. In our test at 300 K, MnF₂, MnO and MnTe, and NiO and Fe₂O₃ with a U, came out at 0.7 to 1.4 times their measured conductivities, but Cr₂O₃ at 3.4 times.", "An element's sites are numbered in the order in which the structure lists them.", "Wavevectors q are in the reciprocal axes of the conventional cell.", "The values leave out spin–orbit coupling.", "The remaining notes are on the crystal's structure and ground state.", "The magnetic orders were compared without spin–orbit coupling, which is strong on Os, and can change which is lowest.", "r²SCAN can choose the wrong magnetic order, or give one to a crystal that really has none."], "caution": "Some of these results are doubtful; see the notes after them.", "values": {"conductivity_W_per_m_K": null}, "structure": {"origin_choice": 2, "cell": {"a": 7.862, "c": 5.094}, "sites": [["Cs", "2a", 0.75, 0.25, 0], ["Os", "2c", 0.25, 0.25, 0.3839], ["F", "8i", 0.25, 0.0449, 0.5799], ["F", "8j", 0.1054, 0.1054, 0.1823]], "relaxed_in": "r²SCAN", "starting_structure": "a guess, made by putting other elements into another crystal's structure, and relaxing or resizing it with learned potentials"}, "ground_state": {"method": "r²SCAN", "program": "dft", "energy_above_hull_meV_per_atom": 0, "magnetic_order": "antiferromagnetic"}, "notes_on_the_results": {"notes": ["The conductivity isn't settled, since at 300 K the calculated widths of its phonons are on average 46.4% of their frequencies, counting none as over 100%, and we trust this perturbation theory only up to 8%. Without four-phonon scattering, whose calculated rates are unsure once they are so high, the mean width would be 5.4%. The fitted force constants give no imaginary phonon.", "The solution itself came to 1.51 W/(m K), as a mean over directions. That and the figures below may be far off, and count as no values. In our tests, crystals that were too anharmonic mostly came out at 0.4 to 0.9 times their measured conductivities, but CuI at 4 times. The force constants were fitted to the forces in 32 randomly displaced supercells, with Born charges found by perturbation theory with PBEsol+U, on the crystal as relaxed in that, with a U of 2.5 eV on Os.", "By direction, the solution came to 1.55 W/(m K) in the plane of a and b, and 1.43 along c.", "The heat capacity is 2.09 MJ/(m³ K). In displacements as large as classical thermal motion's, the cubic forces are 15% of the harmonic ones. The strongest bonds set that figure, which says little of a loosely held atom. Over all the modes, most of which carry little heat, the phonons' widths are on average 46.4% of their frequencies, and would be 5.4% without four-phonon scattering. Four-phonon collisions make 66% of the scattering of those that carry the heat.", "Half of the heat is carried by phonons below 323 cm⁻¹, and nine tenths below 501, in a spectrum that reaches 660 and whose widest gap runs from 131 to 245. Half is carried by free paths of over 0.25 nm, in modes that hold 4.2% of the heat capacity. Half is carried by phonons that are faster than 0.70 km/s, and half by those that live longer than 0.35 ps. These medians follow whichever modes still carry the heat, so more scattering can raise them.", "By frequency, in steps of 100 cm⁻¹ from zero, the shares of the heat are 42, 1, 1, 41, 5, 5 and 5%. By branch, counted from the lowest at each wavevector, the first 6 carry 4, 4, 2, 0, 0 and 1%, and the other 54 together 89%.", "These are the 8 modes with the largest shares of the heat on this mesh of 441 wavevectors, each with its number of equivalent wavevectors, its frequency, speed and lifetime, and their joint share: branch 26 at q = (1/7, 0, 1/9), ×8, 327 cm⁻¹, 1.4 km/s, 1.5 ps, 3.2%; branch 26 at q = (2/7, 1/7, 2/9), ×16, 329 cm⁻¹, 0.78 km/s, 1.4 ps, 1.7%; branch 26 at q = (3/7, 1/7, 2/9), ×16, 327 cm⁻¹, 0.72 km/s, 1.3 ps, 1.3%; branch 12 at q = (1/7, 0, 1/9), ×8, 57 cm⁻¹, 1.8 km/s, 0.33 ps, 1.2%; branch 26 at q = (2/7, 1/7, 1/9), ×16, 323 cm⁻¹, 0.81 km/s, 0.94 ps, 1.2%; branch 26 at q = (3/7, 2/7, 2/9), ×16, 327 cm⁻¹, 0.70 km/s, 1.2 ps, 1.2%; branch 26 at q = (3/7, 1/7, 1/3), ×16, 332 cm⁻¹, 0.51 km/s, 2.0 ps, 1.0%; branch 25 at q = (3/7, 1/7, 2/9), ×16, 326 cm⁻¹, 0.66 km/s, 1.1 ps, 1.0%. The modes nearest Γ also stand for the longer waves that the mesh misses, so their shares, and those of the lowest frequencies, depend on the mesh. The four-phonon rates are sampled at random, so the lifetime and share of a mode that is scattered mostly that way can be far off.", "It would be 15% higher without four-phonon scattering, the same with one isotope of each element, and the same by relaxation times. Tunnelling between modes gives 99% of it, or 1.5 W/(m K), which is left out of the shares of the heat above. In grains of 100 nm, whose walls scatter every phonon, it is 1.51 W/(m K), or 100% as much. That includes 1.5 W/(m K) of tunnelling, which was calculated again with the walls' scattering added to the modes' widths. Of the heat in those grains, tunnelling aside, half is carried below 323 cm⁻¹ and nine tenths below 501, and the lowest three branches carry 10%. With tunnelling, the conductivity within such a grain is 1.55 W/(m K) along a, 1.55 along b and 1.43 along c. Tunnelling isn't calculated again for the mean values without four-phonon scattering and with one isotope of each element, but is held at 1.5 W/(m K).", "By the fitted force constants, the lowest optical mode at Γ is 18 cm⁻¹, with 82% of its kinetic energy on F (62% on F1 and 20% on F2) and 17% on Os; and the lowest mode of the waves that double the cell, at X, is 15 cm⁻¹, moving the atoms mostly perpendicular to c, with 60% of its kinetic energy on F (50% on F1 and 10% on F2) and 34% on Os. Under 40 cm⁻¹ the fit can be off by tens of cm⁻¹, and can hide a weak instability. A mode can be low because its atoms are heavy, so these shares needn't show which atom is held most loosely.", "At 300 K its phonons are strongly damped. Heat then also shifts their frequencies, which is left out, and can change the value by a third or more.", "In its harmonic spectrum, by frozen waves, a mode at Γ or on the zone's boundary is too soft, beside the calculation's noise, to be sure of its frequency or that it's real.", "The remaining notes are on the crystal's structure and ground state.", "Without a U, the gap in r²SCAN of a compound with moments on an open d shell can be several times too narrow."]}, "run_times": {"this_property": ["Drawing of randomly displaced supercells: 3 s on 4 vCPUs (AMD EPYC).", "r²SCAN single point, 36 runs (spin-polarised): from 43 s (160 atoms, 4 k-points) to 6.5 min (200 atoms, 2×2×2 k-mesh) on 16 vCPUs, summing to 83 min.", "PBEsol+U single point, 2 runs (40 atoms, 3×3×3 k-mesh, spin-polarised): 25 to 26 s each on 4 vCPUs (Intel Xeon).", "PBEsol+U single point (40 atoms, 64 k-points, spin-polarised): 35 s on 16 vCPUs (Intel Xeon).", "PBEsol+U search for the lowest filling of the orbitals (40 atoms, 4 k-points, spin-polarised, light settings): 14 s on 4 vCPUs (Intel Xeon).", "PBEsol+U relaxation (40 atoms, 3×3×3 k-mesh, spin-polarised, 7 steps): 25 s on 16 vCPUs (Intel Xeon).", "PBEsol+U single point with band energies, 2 runs (40 atoms, 64 k-points, spin-polarised): 50 s (bands at 14 k-points) and 64 s (bands at 29 k-points) on 16 vCPUs (Intel Xeon).", "PBEsol+U DFPT permittivity and Born charges with their ground state (40 atoms, 36 k-points, further k-points of its own for the field's response, spin-polarised): 84 s on 16 vCPUs (Intel Xeon).", "phono3py and FourPhonon, phonon Boltzmann transport with three-phonon scattering and randomly sampled four-phonon processes, after a fit of force constants to given forces (20 atoms, 441 three-phonon q-points): 3.4 min on 16 vCPUs (AMD EPYC).", "Together these used 24 vCPU-hours."]}}